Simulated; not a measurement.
{"formula": "Zr3Al3C5", "space_group": "P6_3/mmc", "property": "surface energy and work function", "of": {"face": "(0 0 0 1)", "terminations": ["Al, with C at 0.69 Å beneath it as cut", "AlC, with Al at 2.01 Å beneath it as cut"]}, "method": {"name": "r²SCAN on a slab", "program": "dft", "known_error": "In our r²SCAN tests, work functions were 0.2 eV too low on average and up to 0.7 (37 faces of 16 crystals), and five elements' mean surface energies within 21% of measurement; compounds' are untested."}, "notes": ["The surface stress is rough: in our test on one face of a metal, it went from 0.8 to 1.9 N/m with the mesh and the thickness.", "The cut breaks 10.3 Al–C (2.01 Å) bonds per nm², besides 10.3 Al–C (2.70 Å) contacts, for the two new faces together.", "The slab's two sides differ, so its energy and stress are their means, and any pair of numbers is in the order of the terminations.", "The slab is bare and stoichiometric. A learned potential (PET-OMat) chose its cut and starting positions, from which r²SCAN relaxed it, with its middle held. A reconstruction may have been missed, and no other thickness was tried."], "values": {"mean_surface_energy_J_per_m2": 1.78, "work_function_eV": [2.73, 4.42], "mean_tensile_surface_stress_averaged_over_directions_N_per_m": 2.5, "outer_atoms_move_out_from_slab_middle_A": [{"Al": -0.06}, {"Al": 0.2, "C": 0.01}]}, "structure": {"cell": {"a": 3.348, "c": 27.636}, "sites": [["Zr", "2a", 0, 0, 0], ["Zr", "4f", "1/3", "2/3", 0.5955], ["Al", "2b", 0, 0, 0.25], ["Al", "4f", "1/3", "2/3", 0.1774], ["C", "2c", "1/3", "2/3", 0.25], ["C", "4e", 0, 0, 0.1525], ["C", "4f", "1/3", "2/3", 0.0502]], "relaxed_in": "r²SCAN", "starting_structure": "a calculated one from the Materials Project", "slab": {"atoms": 22, "thickness_A": 27.6, "surface_cell": {"a": 3.35, "b": 3.35, "gamma": 120.0}}}, "ground_state": {"method": "r²SCAN", "program": "dft", "energy_above_hull_meV_per_atom": 0, "magnetic_order": "none"}, "run_times": {"this_property": ["The learned potential PET-OMat, first guess at the structure, which DFT may not use (22 atoms): 11 s on 4 vCPUs (AMD EPYC).", "The learned potential PET-OMat, screening and relaxations of candidate slabs, 4 runs: from 62 s (at most 112 atoms, 1 face) to 2.6 min (at most 200 atoms, 6 faces) on 16 vCPUs, summing to 6.9 min.", "r²SCAN relaxation in a fixed cell, 4 runs (cell with vacuum): from 43 s (22 atoms, 121 k-points, 7 steps) to 28 min (88 atoms, 22 k-points, 8 steps) on 16 vCPUs (AMD EPYC), summing to 55 min.", "r²SCAN single point, 7 runs: from 7 s (22 atoms, 867 k-points) to 6.3 min (88 atoms, 34 k-points, cell with vacuum) on 16 vCPUs, summing to 17 min.", "Together these used 21 vCPU-hours.", "These runs were for 4 cuts of its faces together."]}}